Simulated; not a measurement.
{"formula": "Rb2CdH4", "space_group": "Pnma", "property": "electric field gradients and quadrupole couplings", "method": {"name": "r²SCAN", "program": "dft", "known_error": "In our tests on 74 crystals, 83 quadrupole couplings of various elements lay typically 10% from the measured ones, and within 25% four times in five, though small ones can be far off."}, "notes": ["The gradients are for atoms at rest. Vzz is the tensor's principal value of largest size. A coupling is the size of eQVzz/h, for the isotope's tabulated quadrupole moment Q (Stone, IAEA, INDC(NDS)-0833, 2021). A site's number counts its element's sites in the structure's order.", "Our tests had no ²H.", "The remaining notes are on the crystal's structure and ground state.", "The gap in r²SCAN is typically 20 to 30% too narrow, by our tests."], "caution": "Some of these results are doubtful; see the notes after them.", "values": {"sites": {"Rb1": {"Vzz_1e21_V_per_m2": -1.46, "asymmetry": 0.95, "Vzz_axis": "along a", "isotope": "87Rb", "quadrupole_coupling_size_MHz": 4.72, "highest_NQR_line_MHz": 2.69}, "Rb2": {"Vzz_1e21_V_per_m2": 1.12, "asymmetry": 0.13, "Vzz_axis": "at 64° to the line to its nearest atom, an H", "isotope": "87Rb", "quadrupole_coupling_size_MHz": 3.63, "highest_NQR_line_MHz": 1.82}, "Cd": {"Vzz_1e21_V_per_m2": 2.0, "asymmetry": 0.31}, "H1": {"Vzz_1e21_V_per_m2": 0.55, "asymmetry": 0.01, "isotope": "2H", "quadrupole_coupling_size_MHz": 0.038, "highest_NQR_line_MHz": 0.028}, "H2": {"Vzz_1e21_V_per_m2": 0.61, "asymmetry": 0.02, "isotope": "2H", "quadrupole_coupling_size_MHz": 0.042, "highest_NQR_line_MHz": 0.032}, "H3": {"Vzz_1e21_V_per_m2": 0.58, "asymmetry": 0.05, "isotope": "2H", "quadrupole_coupling_size_MHz": 0.04, "highest_NQR_line_MHz": 0.031}}}, "structure": {"cell": {"a": 8.321, "b": 6.248, "c": 11.015}, "sites": [["Rb", "4c", 0.0155, 0.25, 0.1899], ["Rb", "4c", 0.3381, 0.25, 0.9084], ["Cd", "4c", 0.2646, 0.25, 0.5811], ["H", "4c", 0.193, 0.25, 0.4232], ["H", "4c", 0.4828, 0.25, 0.59], ["H", "8d", 0.1835, 0.0106, 0.6538]], "relaxed_in": "r²SCAN", "starting_structure": "a guess, made by putting other elements into another crystal's structure, and relaxing or resizing it with learned potentials"}, "ground_state": {"method": "r²SCAN", "program": "dft", "energy_above_hull_meV_per_atom": 0, "magnetic_order": "none"}, "notes_on_the_results": {"notes": ["Where the asymmetry is near 1, Vzz's sign and axis say little."]}, "run_times": {"this_property": ["r²SCAN single point with electric field gradients (28 atoms, 72 k-points): 9 s on 16 vCPUs (Intel Xeon)."]}}